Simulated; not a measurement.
{"material": "amorphous Si₀.₇Ga₀.₃O₁.₁₃N₀.₄₈ on 4H-SiC", "family": "amorphous insulators on GaN and silicon carbide", "design": {"channel": "4H-SiC", "host": "Si", "guest": "Ga", "share": 0.3, "nitrogen": 0.3}, "what": "one periodic stack of amorphous Si₀.₇Ga₀.₃O₁.₁₃N₀.₄₈ and 4H-SiC(0001), with two interfaces", "formula": "Ga14C120H24N26O60Si153", "method": "Quenched from the melt with the learned potential PET-MAD, and partly relaxed in r²SCAN with the channel's inner planes held. The barriers use this stack's line-up, HSE06 edges for the channel, and dielectric-dependent PBE0 edges for the vibrating glass. The channel is two mirrored halves, whose backs are capped with hydrogen and face each other across a gap.", "check_against_measurements": {"summary": "Barriers for holes were compared with 18 photoemission values from three groups, mostly of simple oxides on GaN. A change of insulator within one group's values was 0.63 eV off, against 1.03 eV for predicting no change, but among the metal oxides alone it was hardly better than predicting no change. Barriers for electrons failed the same check (1.6 eV off, no better than no change), and oxynitrides, the interface's own dipole and the other properties are unchecked.", "properties": {"barrier for holes": {"bar": "missed, with an error in a change of 0.63 eV, where 0.5 was allowed and predicting no change gives 1.03", "least_change_taken_as_resolved": "0.65 eV"}}, "failed": {"barrier for electrons": "an error in a change of 1.63 eV, against a bar of 0.50 and 1.60 for predicting no change"}}, "known_limit": "Against 12 measured cases on GaN and SiC, ten of this method's conduction edges were within about 0.8 eV, as often high as low. MgO's was about 3 eV too low, and that of an oxide of Al and Ti 1.5 eV too high. So a change in the barrier for electrons between insulators was no better than predicting none.", "caveats": ["By our own rule, a cell is partly crystallised if its cations' strongest Bragg peak is over half a perfect crystal's. Glassy ones have 0.15 to 0.4 of it, and some lie between.", "The hybrid's gaps of these glasses can miss those of real films by about 2 eV either way. Silica's is 9.9 eV against a measured 8.9 (Afanas'ev and Stesmans, 2000), and MgO's barriers on GaN are 2.3 eV for holes and 0.1 for electrons, against a measured 1.2 and 2.8 (Supardan and colleagues, 2019)."], "against_photoemission": "This very pair wasn't compared. In the check's SiO₂ on 4H-SiC, the insulator's conduction edge over the channel's valence edge is 0.13 eV above one group's measured value, and the barrier for holes is 0.88 eV above one group's measured value. Nitrogen moves the valence edge, and this design may miss by another amount.", "quench_ps": 13.8, "partly_crystallised": false, "strongest_bragg_peak_of_the_cations": 0.269, "barriers_ev": {"electrons": 1.29, "holes": 1.562}, "r2scan_gap_at_one_k_point_ev": 1.221, "largest_force_left_ev_angstrom": 0.071, "structure_from_learned_potential": {"lattice_angstrom": [[9.228, 5.328, 0.0], [-9.228, 5.328, 0.0], [0.0, 0.0, 49.242]], "sites_fractional": [["Si", 0.0039, 0.5012, 0.5561], ["Si", 0.1701, 0.8365, 0.556], ["Si", 0.0025, 0.9996, 0.5563], ["Si", 0.1678, 0.3406, 0.5579], ["Si", 0.3363, 0.6715, 0.563], ["Si", 0.3405, 0.1737, 0.5566], ["Si", 0.5035, 0.5037, 0.5571], ["Si", 0.6757, 0.8359, 0.5559], ["Si", 0.506, 0.0131, 0.558], ["Si", 0.6731, 0.3395, 0.5554], ["Si", 0.8378, 0.6672, 0.5548], ["Si", 0.8358, 0.1685, 0.5555], ["C", 0.1734, 0.67, 0.5453], ["C", 0.3363, 0.0038, 0.544], ["C", 0.1696, 0.1712, 0.5459], ["C", 0.3367, 0.5068, 0.5457], ["C", 0.5035, 0.8384, 0.548], ["C", 0.5044, 0.3385, 0.5432], ["C", 0.6702, 0.668, 0.5433], ["C", 0.8381, 0.0022, 0.5431], ["C", 0.6702, 0.171, 0.543], ["C", 0.8388, 0.5028, 0.5429], ["C", 0.0032, 0.8351, 0.5427], ["C", 0.0023, 0.3351, 0.5431], ["Si", 0.1689, 0.667, 0.5062], ["Si", 0.334, 0.0008, 0.5056], ["Si", 0.1671, 0.1679, 0.5061], ["Si", 0.3335, 0.502, 0.5066], ["Si", 0.4992, 0.8334, 0.5068], ["Si", 0.5004, 0.3343, 0.5053], ["Si", 0.6671, 0.6666, 0.5051], ["Si", 0.8341, 0.0, 0.5051], ["Si", 0.6667, 0.1671, 0.5052], ["Si", 0.8342, 0.5001, 0.5049], ["Si", 0.0004, 0.8334, 0.5048], ["Si", 0.0004, 0.3337, 0.5053], ["C", 0.1667, 0.5, 0.4927], ["C", 0.3333, 0.8333, 0.4927], ["C", 0.1667, 1.0, 0.4927], ["C", 0.3333, 0.3333, 0.4927], ["C", 0.5, 0.6667, 0.4927], ["C", 0.5, 0.1667, 0.4927], ["C", 0.6667, 0.5, 0.4927], ["C", 0.8333, 0.8333, 0.4927], ["C", 0.6667, 1.0, 0.4927], ["C", 0.8333, 0.3333, 0.4927], ["C", 0.0, 0.6667, 0.4927], ["C", 0.0, 0.1667, 0.4927], ["Si", 0.1667, 0.5, 0.4543], ["Si", 0.3333, 0.8333, 0.4543], ["Si", 0.1667, 1.0, 0.4543], ["Si", 0.3333, 0.3333, 0.4543], ["Si", 0.5, 0.6667, 0.4543], ["Si", 0.5, 0.1667, 0.4543], ["Si", 0.6667, 0.5, 0.4543], ["Si", 0.8333, 0.8333, 0.4543], ["Si", 0.6667, 1.0, 0.4543], ["Si", 0.8333, 0.3333, 0.4543], ["Si", 0.0, 0.6667, 0.4543], ["Si", 0.0, 0.1667, 0.4543], ["C", 0.1667, 0.6667, 0.4414], ["C", 0.3333, 0.0, 0.4414], ["C", 0.1667, 0.1667, 0.4414], ["C", 0.3333, 0.5, 0.4414], ["C", 0.5, 0.8333, 0.4414], ["C", 0.5, 0.3333, 0.4414], ["C", 0.6667, 0.6667, 0.4414], ["C", 0.8333, 0.0, 0.4414], ["C", 0.6667, 0.1667, 0.4414], ["C", 0.8333, 0.5, 0.4414], ["C", 0.0, 0.8333, 0.4414], ["C", 0.0, 0.3333, 0.4414], ["Si", 0.1667, 0.6667, 0.4031], ["Si", 0.3333, 0.0, 0.4031], ["Si", 0.1667, 0.1667, 0.4031], ["Si", 0.3333, 0.5, 0.4031], ["Si", 0.5, 0.8333, 0.4031], ["Si", 0.5, 0.3333, 0.4031], ["Si", 0.6667, 0.6667, 0.4031], ["Si", 0.8333, 0.0, 0.4031], ["Si", 0.6667, 0.1667, 0.4031], ["Si", 0.8333, 0.5, 0.4031], ["Si", 0.0, 0.8333, 0.4031], ["Si", 0.0, 0.3333, 0.4031], ["C", 1.0, 0.5, 0.3905], ["C", 0.1667, 0.8333, 0.3905], ["C", 0.0, 0.0, 0.3905], ["C", 0.1667, 0.3333, 0.3905], ["C", 0.3333, 0.6667, 0.3905], ["C", 0.3333, 0.1667, 0.3905], ["C", 0.5, 0.5, 0.3905], ["C", 0.6667, 0.8333, 0.3905], ["C", 0.5, 1.0, 0.3905], ["C", 0.6667, 0.3333, 0.3905], ["C", 0.8333, 0.6667, 0.3905], ["C", 0.8333, 0.1667, 0.3905], ["Si", 1.0, 0.5, 0.352], ["Si", 0.1667, 0.8333, 0.352], ["Si", 0.0, 0.0, 0.352], ["Si", 0.1667, 0.3333, 0.352], ["Si", 0.3333, 0.6667, 0.352], ["Si", 0.3333, 0.1667, 0.352], ["Si", 0.5, 0.5, 0.352], ["Si", 0.6667, 0.8333, 0.352], ["Si", 0.5, 1.0, 0.352], ["Si", 0.6667, 0.3333, 0.352], ["Si", 0.8333, 0.6667, 0.352], ["Si", 0.8333, 0.1667, 0.352], ["C", 0.1667, 0.6667, 0.3392], ["C", 0.3333, 0.0, 0.3392], ["C", 0.1667, 0.1667, 0.3392], ["C", 0.3333, 0.5, 0.3392], ["C", 0.5, 0.8333, 0.3392], ["C", 0.5, 0.3333, 0.3392], ["C", 0.6667, 0.6667, 0.3392], ["C", 0.8333, 0.0, 0.3392], ["C", 0.6667, 0.1667, 0.3392], ["C", 0.8333, 0.5, 0.3392], ["C", 0.0, 0.8333, 0.3392], ["C", 0.0, 0.3333, 0.3392], ["H", 0.1667, 0.6667, 0.3175], ["H", 0.3333, 0.0, 0.3175], ["H", 0.1667, 0.1667, 0.3175], ["H", 0.3333, 0.5, 0.3175], ["H", 0.5, 0.8333, 0.3175], ["H", 0.5, 0.3333, 0.3175], ["H", 0.6667, 0.6667, 0.3175], ["H", 0.8333, 0.0, 0.3175], ["H", 0.6667, 0.1667, 0.3175], ["H", 0.8333, 0.5, 0.3175], ["H", 0.0, 0.8333, 0.3175], ["H", 0.0, 0.3333, 0.3175], ["Si", 0.9998, 0.511, 0.999], ["Si", 0.1695, 0.835, 0.0012], ["Si", 0.0006, 0.0031, 0.0016], ["Si", 0.1662, 0.3294, 0.0008], ["Si", 0.3232, 0.6563, 0.9982], ["Si", 0.3333, 0.1687, 0.003], ["Si", 0.4972, 0.5045, 0.0005], ["Si", 0.6656, 0.8363, 0.9998], ["Si", 0.4987, 0.0009, 0.0008], ["Si", 0.6633, 0.3413, 0.0009], ["Si", 0.8312, 0.6722, 0.0002], ["Si", 0.8262, 0.1776, 0.9961], ["C", 0.1665, 0.6672, 0.0131], ["C", 0.3341, 0.0014, 0.0135], ["C", 0.1654, 0.167, 0.0151], ["C", 0.3294, 0.4986, 0.013], ["C", 0.4934, 0.8286, 0.0112], ["C", 0.4983, 0.3387, 0.0136], ["C", 0.6641, 0.6699, 0.013], ["C", 0.8307, 0.0077, 0.011], ["C", 0.6639, 0.1714, 0.0123], ["C", 0.8323, 0.5045, 0.0127], ["C", 0.0005, 0.8349, 0.0133], ["C", 0.9978, 0.3377, 0.0098], ["Si", 0.1666, 0.666, 0.0512], ["Si", 0.3335, 0.9998, 0.0517], ["Si", 0.1664, 0.1667, 0.0522], ["Si", 0.3327, 0.5, 0.0513], ["Si", 0.4982, 0.8315, 0.0505], ["Si", 0.5001, 0.3348, 0.0517], ["Si", 0.6664, 0.6676, 0.0512], ["Si", 0.8326, 0.0023, 0.0504], ["Si", 0.6669, 0.1676, 0.0509], ["Si", 0.8335, 0.5009, 0.0511], ["Si", 0.0001, 0.8333, 0.0513], ["Si", 0.9988, 0.3335, 0.0501], ["C", 0.1667, 0.5, 0.0638], ["C", 0.3333, 0.8333, 0.0638], ["C", 0.1667, 1.0, 0.0638], ["C", 0.3333, 0.3333, 0.0638], ["C", 0.5, 0.6667, 0.0638], ["C", 0.5, 0.1667, 0.0638], ["C", 0.6667, 0.5, 0.0638], ["C", 0.8333, 0.8333, 0.0638], ["C", 0.6667, 1.0, 0.0638], ["C", 0.8333, 0.3333, 0.0638], ["C", 0.0, 0.6667, 0.0638], ["C", 0.0, 0.1667, 0.0638], ["Si", 0.1667, 0.5, 0.1023], ["Si", 0.3333, 0.8333, 0.1023], ["Si", 0.1667, 1.0, 0.1023], ["Si", 0.3333, 0.3333, 0.1023], ["Si", 0.5, 0.6667, 0.1023], ["Si", 0.5, 0.1667, 0.1023], ["Si", 0.6667, 0.5, 0.1023], ["Si", 0.8333, 0.8333, 0.1023], ["Si", 0.6667, 1.0, 0.1023], ["Si", 0.8333, 0.3333, 0.1023], ["Si", 0.0, 0.6667, 0.1023], ["Si", 0.0, 0.1667, 0.1023], ["C", 0.1667, 0.6667, 0.1151], ["C", 0.3333, 0.0, 0.1151], ["C", 0.1667, 0.1667, 0.1151], ["C", 0.3333, 0.5, 0.1151], ["C", 0.5, 0.8333, 0.1151], ["C", 0.5, 0.3333, 0.1151], ["C", 0.6667, 0.6667, 0.1151], ["C", 0.8333, 0.0, 0.1151], ["C", 0.6667, 0.1667, 0.1151], ["C", 0.8333, 0.5, 0.1151], ["C", 0.0, 0.8333, 0.1151], ["C", 0.0, 0.3333, 0.1151], ["Si", 0.1667, 0.6667, 0.1534], ["Si", 0.3333, 0.0, 0.1534], ["Si", 0.1667, 0.1667, 0.1534], ["Si", 0.3333, 0.5, 0.1534], ["Si", 0.5, 0.8333, 0.1534], ["Si", 0.5, 0.3333, 0.1534], ["Si", 0.6667, 0.6667, 0.1534], ["Si", 0.8333, 0.0, 0.1534], ["Si", 0.6667, 0.1667, 0.1534], ["Si", 0.8333, 0.5, 0.1534], ["Si", 0.0, 0.8333, 0.1534], ["Si", 0.0, 0.3333, 0.1534], ["C", 1.0, 0.5, 0.1661], ["C", 0.1667, 0.8333, 0.1661], ["C", 0.0, 0.0, 0.1661], ["C", 0.1667, 0.3333, 0.1661], ["C", 0.3333, 0.6667, 0.1661], ["C", 0.3333, 0.1667, 0.1661], ["C", 0.5, 0.5, 0.1661], ["C", 0.6667, 0.8333, 0.1661], ["C", 0.5, 1.0, 0.1661], ["C", 0.6667, 0.3333, 0.1661], ["C", 0.8333, 0.6667, 0.1661], ["C", 0.8333, 0.1667, 0.1661], ["Si", 1.0, 0.5, 0.2045], ["Si", 0.1667, 0.8333, 0.2045], ["Si", 0.0, 0.0, 0.2045], ["Si", 0.1667, 0.3333, 0.2045], ["Si", 0.3333, 0.6667, 0.2045], ["Si", 0.3333, 0.1667, 0.2045], ["Si", 0.5, 0.5, 0.2045], ["Si", 0.6667, 0.8333, 0.2045], ["Si", 0.5, 1.0, 0.2045], ["Si", 0.6667, 0.3333, 0.2045], ["Si", 0.8333, 0.6667, 0.2045], ["Si", 0.8333, 0.1667, 0.2045], ["C", 0.1667, 0.6667, 0.2173], ["C", 0.3333, 0.0, 0.2173], ["C", 0.1667, 0.1667, 0.2173], ["C", 0.3333, 0.5, 0.2173], ["C", 0.5, 0.8333, 0.2173], ["C", 0.5, 0.3333, 0.2173], ["C", 0.6667, 0.6667, 0.2173], ["C", 0.8333, 0.0, 0.2173], ["C", 0.6667, 0.1667, 0.2173], ["C", 0.8333, 0.5, 0.2173], ["C", 0.0, 0.8333, 0.2173], ["C", 0.0, 0.3333, 0.2173], ["H", 0.1667, 0.6667, 0.2391], ["H", 0.3333, 0.0, 0.2391], ["H", 0.1667, 0.1667, 0.2391], ["H", 0.3333, 0.5, 0.2391], ["H", 0.5, 0.8333, 0.2391], ["H", 0.5, 0.3333, 0.2391], ["H", 0.6667, 0.6667, 0.2391], ["H", 0.8333, 0.0, 0.2391], ["H", 0.6667, 0.1667, 0.2391], ["H", 0.8333, 0.5, 0.2391], ["H", 0.0, 0.8333, 0.2391], ["H", 0.0, 0.3333, 0.2391], ["O", 0.0534, 0.2355, 0.8761], ["N", 0.708, 0.6757, 0.6442], ["O", 0.6831, 0.4579, 0.7452], ["N", 0.6708, 0.3659, 0.6892], ["O", 0.0539, 0.3821, 0.9297], ["N", 0.5807, 0.8894, 0.6309], ["Si", 0.843, 0.4904, 0.6035], ["N", 0.0036, 0.5345, 0.9637], ["N", 0.7058, 0.5388, 0.8804], ["N", 0.8506, 0.6625, 0.5911], ["Ga", 0.1947, 0.2714, 0.8988], ["O", 0.2162, 0.2587, 0.8343], ["O", 0.5286, 0.8963, 0.7632], ["N", 0.6805, 0.3494, 0.5908], ["Si", 0.1003, 0.7027, 0.9448], ["Si", 0.6752, 0.995, 0.658], ["Si", 0.742, 0.8445, 0.7064], ["O", 0.2361, 0.84, 0.8704], ["Si", 0.4797, 0.5228, 0.9349], ["N", 0.3105, 0.6574, 0.6], ["O", 0.3767, 0.4146, 0.7261], ["N", 0.5489, 0.1761, 0.9252], ["Ga", 0.5617, 0.5424, 0.7347], ["O", 0.1532, 0.8408, 0.5893], ["N", 0.8122, 0.7173, 0.8239], ["Ga", 0.6671, 0.5353, 0.8437], ["O", 0.6401, 0.1389, 0.7361], ["Si", 0.9898, 0.4506, 0.8471], ["O", 0.525, 0.4028, 0.9251], ["O", 0.5821, 0.0637, 0.6709], ["O", 0.8266, 0.686, 0.9677], ["O", 0.4898, 0.5169, 0.9674], ["Ga", 0.0126, 0.2533, 0.6578], ["O", 0.6705, 0.8436, 0.9666], ["O", 0.9118, 0.9052, 0.6976], ["O", 0.1409, 0.5553, 0.8645], ["O", 0.0963, 0.3354, 0.7281], ["Si", 0.8614, 0.5706, 0.7476], ["N", 0.1969, 0.6671, 0.9191], ["N", 0.6358, 0.6634, 0.7049], ["O", 0.9487, 0.5393, 0.825], ["Si", 0.6403, 0.3526, 0.9357], ["Si", 0.0354, 0.4316, 0.7131], ["O", 0.6719, 0.8947, 0.6829], ["O", 0.827, 0.8764, 0.9207], ["Si", 0.8325, 0.492, 0.8889], ["O", 0.1585, 0.3624, 0.5906], ["N", 0.6085, 0.6628, 0.767], ["Ga", 0.6677, 0.66, 0.6076], ["Ga", 0.5668, 0.6459, 0.6696], ["O", 0.9343, 0.047, 0.8341], ["O", 0.5093, 0.0041, 0.9678], ["O", 0.7791, 0.8893, 0.7873], ["N", 0.9967, 0.4953, 0.5913], ["Si", 0.762, 0.7242, 0.7864], ["Si", 0.4926, 0.9852, 0.7383], ["O", 0.5136, 0.0543, 0.5907], ["O", 0.0312, 0.9072, 0.8596], ["O", 0.9058, 0.7187, 0.7316], ["O", 0.9964, 0.9695, 0.5898], ["Si", 0.9113, 0.3791, 0.9435], ["Si", 0.2711, 0.0445, 0.7165], ["Si", 0.143, 0.4896, 0.6076], ["Ga", 0.5341, 0.2136, 0.6698], ["Ga", 0.8364, 0.4218, 0.669], ["Ga", 0.3841, 0.1754, 0.9126], ["N", 0.1096, 0.4462, 0.6408], ["O", 0.9982, 0.8222, 0.6341], ["Ga", 0.7562, 0.0058, 0.6109], ["O", 0.0052, 0.3262, 0.8314], ["N", 0.0247, 0.0151, 0.9675], ["N", 0.843, 0.0988, 0.6451], ["O", 0.1152, 0.8163, 0.8195], ["O", 0.1465, 0.8808, 0.708], ["Ga", 0.9369, 0.849, 0.9468], ["O", 0.326, 0.169, 0.9699], ["O", 0.1997, 0.1454, 0.7202], ["N", 0.8791, 0.6515, 0.7802], ["O", 0.3623, 0.0307, 0.7421], ["N", 0.7973, 0.2104, 0.9597], ["Ga", 0.714, 0.3194, 0.7233], ["Si", 0.008, 0.8315, 0.6016], ["Si", 0.212, 0.5317, 0.9356], ["O", 0.3108, 0.8152, 0.6485], ["O", 0.2942, 0.6128, 0.9646], ["O", 0.3713, 0.1903, 0.5894], ["Si", 0.6512, 0.8457, 0.7626], ["O", 0.5047, 0.3716, 0.8332], ["Si", 0.0507, 0.2123, 0.8434], ["O", 0.7438, 0.9168, 0.7353], ["O", 0.3667, 0.0794, 0.6883], ["N", 0.9229, 0.465, 0.7336], ["O", 0.8499, 0.3818, 0.8678], ["Si", 0.975, 0.7985, 0.7034], ["O", 0.9827, 0.6424, 0.8846], ["O", 0.8317, 0.1566, 0.588], ["O", 0.6362, 0.9726, 0.9246], ["O", 0.5028, 0.2161, 0.6345], ["O", 0.5155, 0.5172, 0.59], ["N", 0.1963, 0.33, 0.6788], ["Si", 0.3525, 0.2463, 0.846], ["Si", 0.2213, 0.3078, 0.7129], ["Si", 0.6709, 0.8475, 0.9338], ["N", 0.5709, 0.6819, 0.9197], ["Si", 0.4032, 0.7526, 0.6314], ["O", 0.3555, 0.2672, 0.8795], ["Si", 0.5181, 0.2026, 0.6032], ["O", 0.1883, 0.8241, 0.9684], ["N", 0.8096, 0.4254, 0.9217], ["Si", 0.6224, 0.0897, 0.9435], ["Si", 0.2299, 0.5007, 0.6677], ["O", 0.3102, 0.4614, 0.9224], ["N", 0.3965, 0.6254, 0.6557], ["O", 0.1782, 0.3047, 0.9679], ["O", 0.0262, 0.7744, 0.9276], ["Ga", 0.7174, 0.7103, 0.8942], ["Si", 0.8658, 0.6769, 0.6487], ["O", 0.655, 0.3645, 0.9682], ["Si", 0.8804, 0.8839, 0.8455], ["N", 0.2056, 0.1475, 0.9231], ["Ga", 0.3874, 0.9078, 0.68], ["O", 0.7032, 0.8335, 0.589], ["O", 0.9255, 0.6775, 0.6795], ["Si", 0.1764, 0.9112, 0.8476], ["O", 0.7483, 0.8328, 0.8661], ["N", 0.854, 0.5189, 0.6372], ["O", 0.4313, 0.8707, 0.7134], ["O", 0.1691, 0.5588, 0.6946], ["Si", 0.1793, 0.1583, 0.9564], ["O", 0.923, 0.3312, 0.6874], ["Si", 0.1493, 0.6806, 0.8855], ["Si", 0.9549, 0.6804, 0.8113], ["O", 0.3093, 0.0757, 0.842]]}, "structure_after_r2scan": {"lattice_angstrom": [[9.228, 5.328, 0.0], [-9.228, 5.328, 0.0], [0.0, 0.0, 49.242]], "sites_fractional": [["Si", 0.0026, 0.498, 0.5559], ["Si", 0.1692, 0.8342, 0.5558], ["Si", 0.0018, 0.9968, 0.5564], ["Si", 0.1667, 0.3375, 0.5574], ["Si", 0.3346, 0.6676, 0.5627], ["Si", 0.3401, 0.1715, 0.5566], ["Si", 0.5026, 0.5018, 0.5569], ["Si", 0.6747, 0.8335, 0.5557], ["Si", 0.5052, 0.0101, 0.5575], ["Si", 0.6715, 0.3364, 0.5551], ["Si", 0.8367, 0.6645, 0.5546], ["Si", 0.8347, 0.1655, 0.5554], ["C", 0.172, 0.6676, 0.5451], ["C", 0.3353, 0.0014, 0.5439], ["C", 0.169, 0.1685, 0.5459], ["C", 0.3357, 0.5039, 0.5454], ["C", 0.5028, 0.836, 0.5478], ["C", 0.5034, 0.3366, 0.5431], ["C", 0.6696, 0.6661, 0.543], ["C", 0.8378, 0.9999, 0.543], ["C", 0.6696, 0.1687, 0.5427], ["C", 0.8377, 0.5004, 0.5427], ["C", 0.0024, 0.8327, 0.5426], ["C", 0.0012, 0.3324, 0.5429], ["Si", 0.1685, 0.6665, 0.5062], ["Si", 0.3338, 0.0003, 0.5056], ["Si", 0.167, 0.1672, 0.5062], ["Si", 0.3335, 0.5014, 0.5065], ["Si", 0.4992, 0.833, 0.5068], ["Si", 0.5004, 0.334, 0.5053], ["Si", 0.6671, 0.6663, 0.5051], ["Si", 0.8344, 0.9999, 0.5052], ["Si", 0.6668, 0.1669, 0.5051], ["Si", 0.834, 0.4997, 0.5049], ["Si", 0.0001, 0.8331, 0.5049], ["Si", 0.0001, 0.3331, 0.5053], ["C", 0.1667, 0.5, 0.4927], ["C", 0.3333, 0.8333, 0.4927], ["C", 0.1667, 1.0, 0.4927], ["C", 0.3333, 0.3333, 0.4927], ["C", 0.5, 0.6667, 0.4927], ["C", 0.5, 0.1667, 0.4927], ["C", 0.6667, 0.5, 0.4927], ["C", 0.8333, 0.8333, 0.4927], ["C", 0.6667, 1.0, 0.4927], ["C", 0.8333, 0.3333, 0.4927], ["C", 0.0, 0.6667, 0.4927], ["C", 0.0, 0.1667, 0.4927], ["Si", 0.1667, 0.5, 0.4543], ["Si", 0.3333, 0.8333, 0.4543], ["Si", 0.1667, 1.0, 0.4543], ["Si", 0.3333, 0.3333, 0.4543], ["Si", 0.5, 0.6667, 0.4543], ["Si", 0.5, 0.1667, 0.4543], ["Si", 0.6667, 0.5, 0.4543], ["Si", 0.8333, 0.8333, 0.4543], ["Si", 0.6667, 1.0, 0.4543], ["Si", 0.8333, 0.3333, 0.4543], ["Si", 0.0, 0.6667, 0.4543], ["Si", 0.0, 0.1667, 0.4543], ["C", 0.1667, 0.6667, 0.4414], ["C", 0.3333, 0.0, 0.4414], ["C", 0.1667, 0.1667, 0.4414], ["C", 0.3333, 0.5, 0.4414], ["C", 0.5, 0.8333, 0.4414], ["C", 0.5, 0.3333, 0.4414], ["C", 0.6667, 0.6667, 0.4414], ["C", 0.8333, 0.0, 0.4414], ["C", 0.6667, 0.1667, 0.4414], ["C", 0.8333, 0.5, 0.4414], ["C", 0.0, 0.8333, 0.4414], ["C", 0.0, 0.3333, 0.4414], ["Si", 0.1667, 0.6667, 0.4031], ["Si", 0.3333, 0.0, 0.4031], ["Si", 0.1667, 0.1667, 0.4031], ["Si", 0.3333, 0.5, 0.4031], ["Si", 0.5, 0.8333, 0.4031], ["Si", 0.5, 0.3333, 0.4031], ["Si", 0.6667, 0.6667, 0.4031], ["Si", 0.8333, 0.0, 0.4031], ["Si", 0.6667, 0.1667, 0.4031], ["Si", 0.8333, 0.5, 0.4031], ["Si", 0.0, 0.8333, 0.4031], ["Si", 0.0, 0.3333, 0.4031], ["C", 1.0, 0.5, 0.3905], ["C", 0.1667, 0.8333, 0.3905], ["C", 0.0, 0.0, 0.3905], ["C", 0.1667, 0.3333, 0.3905], ["C", 0.3333, 0.6667, 0.3905], ["C", 0.3333, 0.1667, 0.3905], ["C", 0.5, 0.5, 0.3905], ["C", 0.6667, 0.8333, 0.3905], ["C", 0.5, 1.0, 0.3905], ["C", 0.6667, 0.3333, 0.3905], ["C", 0.8333, 0.6667, 0.3905], ["C", 0.8333, 0.1667, 0.3905], ["Si", 1.0, 0.5, 0.352], ["Si", 0.1667, 0.8333, 0.352], ["Si", 0.0, 0.0, 0.352], ["Si", 0.1667, 0.3333, 0.352], ["Si", 0.3333, 0.6667, 0.352], ["Si", 0.3333, 0.1667, 0.352], ["Si", 0.5, 0.5, 0.352], ["Si", 0.6667, 0.8333, 0.352], ["Si", 0.5, 1.0, 0.352], ["Si", 0.6667, 0.3333, 0.352], ["Si", 0.8333, 0.6667, 0.352], ["Si", 0.8333, 0.1667, 0.352], ["C", 0.1667, 0.6667, 0.3392], ["C", 0.3333, 0.0, 0.3392], ["C", 0.1667, 0.1667, 0.3392], ["C", 0.3333, 0.5, 0.3392], ["C", 0.5, 0.8333, 0.3392], ["C", 0.5, 0.3333, 0.3392], ["C", 0.6667, 0.6667, 0.3392], ["C", 0.8333, 0.0, 0.3392], ["C", 0.6667, 0.1667, 0.3392], ["C", 0.8333, 0.5, 0.3392], ["C", 0.0, 0.8333, 0.3392], ["C", 0.0, 0.3333, 0.3392], ["H", 0.1667, 0.6667, 0.3175], ["H", 0.3333, 0.0, 0.3175], ["H", 0.1667, 0.1667, 0.3175], ["H", 0.3333, 0.5, 0.3175], ["H", 0.5, 0.8333, 0.3175], ["H", 0.5, 0.3333, 0.3175], ["H", 0.6667, 0.6667, 0.3175], ["H", 0.8333, 0.0, 0.3175], ["H", 0.6667, 0.1667, 0.3175], ["H", 0.8333, 0.5, 0.3175], ["H", 0.0, 0.8333, 0.3175], ["H", 0.0, 0.3333, 0.3175], ["Si", 0.9983, 0.5068, 0.9988], ["Si", 0.168, 0.8312, 0.0009], ["Si", 0.9988, 0.9992, 0.0013], ["Si", 0.1648, 0.3264, 0.0007], ["Si", 0.3226, 0.6534, 0.9982], ["Si", 0.3322, 0.1657, 0.0028], ["Si", 0.4959, 0.5009, 0.0005], ["Si", 0.6642, 0.8326, 0.9997], ["Si", 0.4975, 0.9974, 0.0005], ["Si", 0.6617, 0.3377, 0.0009], ["Si", 0.8297, 0.6685, 0.9999], ["Si", 0.8247, 0.1729, 0.9962], ["C", 0.1654, 0.6642, 0.0129], ["C", 0.3328, 0.9983, 0.0132], ["C", 0.164, 0.164, 0.0149], ["C", 0.3284, 0.4956, 0.0129], ["C", 0.4929, 0.826, 0.0112], ["C", 0.497, 0.3354, 0.0136], ["C", 0.6631, 0.6668, 0.0129], ["C", 0.8294, 0.0039, 0.011], ["C", 0.6624, 0.1682, 0.0123], ["C", 0.8311, 0.5013, 0.0126], ["C", 0.9994, 0.8317, 0.0131], ["C", 0.9969, 0.3344, 0.0098], ["Si", 0.1665, 0.6657, 0.0511], ["Si", 0.3331, 0.9993, 0.0515], ["Si", 0.1661, 0.1662, 0.0521], ["Si", 0.3325, 0.4995, 0.0512], ["Si", 0.4979, 0.8308, 0.0505], ["Si", 0.4997, 0.3342, 0.0516], ["Si", 0.666, 0.6667, 0.0511], ["Si", 0.8324, 0.0015, 0.0504], ["Si", 0.6665, 0.167, 0.0509], ["Si", 0.8333, 0.5005, 0.051], ["Si", 1.0, 0.8327, 0.0512], ["Si", 0.9987, 0.3329, 0.0501], ["C", 0.1667, 0.5, 0.0638], ["C", 0.3333, 0.8333, 0.0638], ["C", 0.1667, 1.0, 0.0638], ["C", 0.3333, 0.3333, 0.0638], ["C", 0.5, 0.6667, 0.0638], ["C", 0.5, 0.1667, 0.0638], ["C", 0.6667, 0.5, 0.0638], ["C", 0.8333, 0.8333, 0.0638], ["C", 0.6667, 1.0, 0.0638], ["C", 0.8333, 0.3333, 0.0638], ["C", 0.0, 0.6667, 0.0638], ["C", 0.0, 0.1667, 0.0638], ["Si", 0.1667, 0.5, 0.1023], ["Si", 0.3333, 0.8333, 0.1023], ["Si", 0.1667, 1.0, 0.1023], ["Si", 0.3333, 0.3333, 0.1023], ["Si", 0.5, 0.6667, 0.1023], ["Si", 0.5, 0.1667, 0.1023], ["Si", 0.6667, 0.5, 0.1023], ["Si", 0.8333, 0.8333, 0.1023], ["Si", 0.6667, 1.0, 0.1023], ["Si", 0.8333, 0.3333, 0.1023], ["Si", 0.0, 0.6667, 0.1023], ["Si", 0.0, 0.1667, 0.1023], ["C", 0.1667, 0.6667, 0.1151], ["C", 0.3333, 0.0, 0.1151], ["C", 0.1667, 0.1667, 0.1151], ["C", 0.3333, 0.5, 0.1151], ["C", 0.5, 0.8333, 0.1151], ["C", 0.5, 0.3333, 0.1151], ["C", 0.6667, 0.6667, 0.1151], ["C", 0.8333, 0.0, 0.1151], ["C", 0.6667, 0.1667, 0.1151], ["C", 0.8333, 0.5, 0.1151], ["C", 0.0, 0.8333, 0.1151], ["C", 0.0, 0.3333, 0.1151], ["Si", 0.1667, 0.6667, 0.1534], ["Si", 0.3333, 0.0, 0.1534], ["Si", 0.1667, 0.1667, 0.1534], ["Si", 0.3333, 0.5, 0.1534], ["Si", 0.5, 0.8333, 0.1534], ["Si", 0.5, 0.3333, 0.1534], ["Si", 0.6667, 0.6667, 0.1534], ["Si", 0.8333, 0.0, 0.1534], ["Si", 0.6667, 0.1667, 0.1534], ["Si", 0.8333, 0.5, 0.1534], ["Si", 0.0, 0.8333, 0.1534], ["Si", 0.0, 0.3333, 0.1534], ["C", 1.0, 0.5, 0.1661], ["C", 0.1667, 0.8333, 0.1661], ["C", 0.0, 0.0, 0.1661], ["C", 0.1667, 0.3333, 0.1661], ["C", 0.3333, 0.6667, 0.1661], ["C", 0.3333, 0.1667, 0.1661], ["C", 0.5, 0.5, 0.1661], ["C", 0.6667, 0.8333, 0.1661], ["C", 0.5, 1.0, 0.1661], ["C", 0.6667, 0.3333, 0.1661], ["C", 0.8333, 0.6667, 0.1661], ["C", 0.8333, 0.1667, 0.1661], ["Si", 1.0, 0.5, 0.2045], ["Si", 0.1667, 0.8333, 0.2045], ["Si", 0.0, 0.0, 0.2045], ["Si", 0.1667, 0.3333, 0.2045], ["Si", 0.3333, 0.6667, 0.2045], ["Si", 0.3333, 0.1667, 0.2045], ["Si", 0.5, 0.5, 0.2045], ["Si", 0.6667, 0.8333, 0.2045], ["Si", 0.5, 1.0, 0.2045], ["Si", 0.6667, 0.3333, 0.2045], ["Si", 0.8333, 0.6667, 0.2045], ["Si", 0.8333, 0.1667, 0.2045], ["C", 0.1667, 0.6667, 0.2173], ["C", 0.3333, 0.0, 0.2173], ["C", 0.1667, 0.1667, 0.2173], ["C", 0.3333, 0.5, 0.2173], ["C", 0.5, 0.8333, 0.2173], ["C", 0.5, 0.3333, 0.2173], ["C", 0.6667, 0.6667, 0.2173], ["C", 0.8333, 0.0, 0.2173], ["C", 0.6667, 0.1667, 0.2173], ["C", 0.8333, 0.5, 0.2173], ["C", 0.0, 0.8333, 0.2173], ["C", 0.0, 0.3333, 0.2173], ["H", 0.1667, 0.6667, 0.2391], ["H", 0.3333, 0.0, 0.2391], ["H", 0.1667, 0.1667, 0.2391], ["H", 0.3333, 0.5, 0.2391], ["H", 0.5, 0.8333, 0.2391], ["H", 0.5, 0.3333, 0.2391], ["H", 0.6667, 0.6667, 0.2391], ["H", 0.8333, 0.0, 0.2391], ["H", 0.6667, 0.1667, 0.2391], ["H", 0.8333, 0.5, 0.2391], ["H", 0.0, 0.8333, 0.2391], ["H", 0.0, 0.3333, 0.2391], ["O", 0.0434, 0.2133, 0.876], ["N", 0.7072, 0.6666, 0.644], ["O", 0.6796, 0.4397, 0.7449], ["N", 0.6685, 0.3499, 0.6891], ["O", 0.0516, 0.3749, 0.929], ["N", 0.578, 0.8767, 0.6306], ["Si", 0.8415, 0.4848, 0.6035], ["N", 0.004, 0.5276, 0.9633], ["N", 0.7028, 0.5271, 0.8803], ["N", 0.8504, 0.6581, 0.5909], ["Ga", 0.1868, 0.2552, 0.8983], ["O", 0.2098, 0.2426, 0.8344], ["O", 0.5263, 0.8806, 0.7636], ["N", 0.6786, 0.3454, 0.5905], ["Si", 0.099, 0.6956, 0.9445], ["Si", 0.6734, 0.9799, 0.658], ["Si", 0.7388, 0.8274, 0.7065], ["O", 0.2305, 0.8228, 0.8695], ["Si", 0.4777, 0.5155, 0.9351], ["N", 0.3076, 0.6503, 0.5997], ["O", 0.3745, 0.3982, 0.7247], ["N", 0.5474, 0.1684, 0.9252], ["Ga", 0.5588, 0.524, 0.734], ["O", 0.1516, 0.8366, 0.5891], ["N", 0.8071, 0.6999, 0.8238], ["Ga", 0.6608, 0.5209, 0.8439], ["O", 0.6375, 0.1218, 0.736], ["Si", 0.9837, 0.4332, 0.8474], ["O", 0.5235, 0.3956, 0.925], ["O", 0.5782, 0.045, 0.6716], ["O", 0.827, 0.6814, 0.9674], ["O", 0.4878, 0.5099, 0.9674], ["Ga", 0.0086, 0.2423, 0.6574], ["O", 0.6705, 0.8386, 0.9665], ["O", 0.9098, 0.8902, 0.6982], ["O", 0.1346, 0.5375, 0.8648], ["O", 0.0932, 0.3179, 0.7275], ["Si", 0.8574, 0.5518, 0.7475], ["N", 0.1946, 0.6578, 0.919], ["N", 0.6338, 0.6471, 0.7047], ["O", 0.9444, 0.5223, 0.8251], ["Si", 0.6385, 0.3444, 0.9359], ["Si", 0.034, 0.4164, 0.7127], ["O", 0.6711, 0.8763, 0.6822], ["O", 0.8268, 0.8683, 0.9205], ["Si", 0.8277, 0.4787, 0.8889], ["O", 0.1561, 0.3576, 0.59], ["N", 0.6056, 0.6452, 0.7664], ["Ga", 0.6682, 0.6571, 0.6075], ["Ga", 0.5655, 0.6354, 0.6693], ["O", 0.928, 0.0294, 0.8335], ["O", 0.508, 0.9962, 0.9676], ["O", 0.7759, 0.8711, 0.7871], ["N", 0.9946, 0.4897, 0.591], ["Si", 0.7565, 0.7056, 0.7862], ["Si", 0.4898, 0.969, 0.7386], ["O", 0.5133, 0.0501, 0.5902], ["O", 0.0254, 0.8907, 0.8593], ["O", 0.9027, 0.701, 0.7319], ["O", 0.996, 0.9646, 0.5898], ["Si", 0.9099, 0.3713, 0.9434], ["Si", 0.2684, 0.0284, 0.7164], ["Si", 0.1404, 0.4828, 0.6074], ["Ga", 0.5332, 0.196, 0.67], ["Ga", 0.8356, 0.4146, 0.6692], ["Ga", 0.3831, 0.17, 0.9132], ["N", 0.108, 0.4344, 0.6404], ["O", 0.9972, 0.8141, 0.6342], ["Ga", 0.7515, 0.0004, 0.6105], ["O", 0.9982, 0.3087, 0.8315], ["N", 0.0223, 0.0102, 0.9671], ["N", 0.8388, 0.0887, 0.6446], ["O", 0.1075, 0.7998, 0.8191], ["O", 0.1436, 0.8642, 0.7083], ["Ga", 0.939, 0.844, 0.9466], ["O", 0.3243, 0.1663, 0.9697], ["O", 0.197, 0.1293, 0.7197], ["N", 0.8725, 0.6323, 0.7803], ["O", 0.36, 0.0154, 0.7421], ["N", 0.7961, 0.2037, 0.9596], ["Ga", 0.7122, 0.3021, 0.7229], ["Si", 0.0066, 0.8262, 0.6017], ["Si", 0.2104, 0.5236, 0.9359], ["O", 0.3071, 0.8013, 0.6487], ["O", 0.2941, 0.6085, 0.9645], ["O", 0.3721, 0.1869, 0.5893], ["Si", 0.6474, 0.8282, 0.7626], ["O", 0.4994, 0.356, 0.8335], ["Si", 0.0436, 0.1941, 0.8432], ["O", 0.7388, 0.9001, 0.7352], ["O", 0.3632, 0.062, 0.6882], ["N", 0.9206, 0.4488, 0.7332], ["O", 0.8433, 0.3669, 0.8679], ["Si", 0.9721, 0.7829, 0.7039], ["O", 0.9787, 0.6278, 0.8845], ["O", 0.8283, 0.1519, 0.5878], ["O", 0.6371, 0.9657, 0.9245], ["O", 0.5038, 0.2032, 0.6347], ["O", 0.5155, 0.5169, 0.5897], ["N", 0.1921, 0.3149, 0.6781], ["Si", 0.3461, 0.2292, 0.8457], ["Si", 0.2181, 0.2913, 0.712], ["Si", 0.6713, 0.8401, 0.9338], ["N", 0.5708, 0.6742, 0.9197], ["Si", 0.4002, 0.7407, 0.6313], ["O", 0.3486, 0.25, 0.8793], ["Si", 0.5178, 0.1973, 0.6032], ["O", 0.1855, 0.8188, 0.9679], ["N", 0.8066, 0.4149, 0.9217], ["Si", 0.6216, 0.082, 0.9434], ["Si", 0.2282, 0.4872, 0.6674], ["O", 0.3096, 0.4556, 0.9225], ["N", 0.3945, 0.6122, 0.6553], ["O", 0.1745, 0.3005, 0.9678], ["O", 0.0246, 0.7664, 0.927], ["Ga", 0.717, 0.6993, 0.8945], ["Si", 0.8644, 0.668, 0.6487], ["O", 0.6532, 0.3591, 0.9682], ["Si", 0.8745, 0.8671, 0.8453], ["N", 0.2041, 0.1412, 0.9235], ["Ga", 0.3843, 0.8898, 0.6804], ["O", 0.7042, 0.8301, 0.5887], ["O", 0.9227, 0.6643, 0.6796], ["Si", 0.1703, 0.8947, 0.8472], ["O", 0.7411, 0.815, 0.8656], ["N", 0.8532, 0.5108, 0.6371], ["O", 0.4283, 0.8535, 0.7139], ["O", 0.1689, 0.5445, 0.6946], ["Si", 0.1766, 0.1541, 0.9565], ["O", 0.9217, 0.3203, 0.6869], ["Si", 0.1451, 0.6659, 0.8853], ["Si", 0.9486, 0.6619, 0.8113], ["O", 0.3028, 0.0592, 0.8413]]}, "definitions": "The barrier for holes is the channel's valence edge less the insulator's, and that for electrons is the insulator's conduction edge less the channel's. By our own rule, the glass's valence edge passes over one filled level for every 20 anions, which in oxides usually puts it 0.2 to 0.7 eV under the highest, and with nitrogen can put it further. Its conduction edge passes over up to as many empty levels that are spread over fewer than ten atoms.", "run_times": ["r²SCAN and HSE06 on the channel's crystal (8 atoms): 8 s on 16 vCPUs (Intel Xeon).", "melt, quench and vibrations of the glass with PET-MAD, 6 runs (123 atoms): 2,145 to 3,449 s each on 4 vCPUs (AMD EPYC).", "r²SCAN relaxation of the glass in the DFT code, 6 runs (123 atoms): 153 to 529 s each on 16 vCPUs (AMD EPYC, Intel Xeon).", "levels of the glass in the DFT code, once with HSE06 and twice with dielectric-dependent PBE0, 6 runs (123 atoms): 252 to 461 s each on 16 vCPUs (AMD EPYC, Intel Xeon).", "melt and quench of the insulator on the channel with PET-MAD, 10 runs (301 atoms): 1,266 to 3,832 s each on 16 vCPUs (AMD EPYC, Intel Xeon).", "r²SCAN relaxation of the stack in the DFT code, 10 runs (397 atoms): 159 to 298 s each on 16 vCPUs (AMD EPYC, Intel Xeon)."]}